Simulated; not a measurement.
{"formula": "Na3TbBi2Se6", "space_group": "C2/m", "property": "effective masses", "method": {"name": "r²SCAN+rVV10 without spin–orbit coupling or phonons, as the bare bands' conductivity masses, averaged over each edge's carriers at 300 K", "program": "Our DFT code and BoltzTraP2 26.3.1", "known_error": "Without spin–orbit coupling, masses in compounds of Tl, Pb, Bi, Po or At can be far off, and in our tests on two lead chalcogenides were about four times the measured ones or more."}, "notes": ["A carrier's mass is the harmonic mean over directions.", "The distance to the next band is the least at one k-point, among the states within 0.1 eV of the edge.", "Spin–orbit coupling on its heavy atoms can change the masses markedly.", "Real 4f levels, which are left out, can lie within the gap, and then take the place of a band edge.", "Coordinates of k are in the reciprocal axes of the conventional cell.", "The remaining notes are on the crystal's structure and ground state.", "Tb is calculated as trivalent, with its 4f electrons held in the core, so their moment and levels are left out. Its PAW file is pslibrary's, regenerated with an added f projector that was set by agreement with VASP.", "Without spin–orbit coupling, the gap in r²SCAN+rVV10 of a compound of Pb, Bi or Po can be far wider than the real one, as it is in PbTe and Bi₂Te₃.", "With spin–orbit coupling a gap in r²SCAN+rVV10 is usually too narrow, so it needn't be nearer the real one than the gap without.", "The ground state's values with spin–orbit coupling are our DFT code's without it, plus the changes that VASP finds in r²SCAN, since our DFT code can't add it with our PAW files that hold 4f electrons in the core."], "caution": "The crystal's structure or ground state is in some doubt; see the notes after the results.", "structure": {"cell": {"a": 7.222, "b": 12.508, "c": 7.324, "beta": 109.2}, "sites": [["Na", "2a", 0, 0, 0], ["Na", "4g", 0, 0.3282, 0], ["Tb", "2d", 0, 0.5, 0.5], ["Bi", "4h", 0, 0.1661, 0.5], ["Se", "4i", 0.2523, 0, 0.7398], ["Se", "8j", 0.2432, 0.3362, 0.7385]], "relaxed_in": "r²SCAN+rVV10", "starting_structure": "a calculated one from the Alexandria database"}, "values": {"electron_mass_mₑ": 0.5, "electron_masses_by_direction_mₑ": {"along b": 0.34, "along a": 0.35, "normal to the ab plane": 8.4}, "electron_density_of_states_mass_mₑ": 1.2, "effective_density_of_conduction_states_at_300_K_per_cm3": 3.3e+19, "conduction_bottom_at": "near k = (0.01, 0, 0.27)", "distance_to_the_next_conduction_band_eV": 0.67, "hole_mass_mₑ": 0.57, "hole_masses_by_direction_mₑ": {"at 4° from a": 0.3, "along b": 0.81, "at 4° from the normal to the ab plane": 1.5}, "hole_density_of_states_mass_mₑ": 1.0, "effective_density_of_valence_states_at_300_K_per_cm3": 2.5e+19, "valence_top_at": "zone-boundary point k = (0, 1, 0)", "distance_to_the_next_valence_band_eV": 0.38}, "ground_state": {"method": "r²SCAN+rVV10", "program": "our DFT code", "energy_above_hull_meV_per_atom": 2, "magnetic_order_without_4f_moments": "none"}, "notes_on_the_results": {"notes": ["The remaining notes are on the crystal's structure and ground state.", "The ground state's band edges weren't searched for again with spin–orbit coupling, so its gap with that may be too wide."]}, "run_times": {"this_property": ["Our DFT code, r²SCAN+rVV10 single point with band energies, 6 runs (12 atoms, 32 k-points): from 13 s (bands at 98 k-points) to 40 s (bands at 320 k-points) on 16 vCPUs (Intel Xeon), summing to 2.9 min.", "Our DFT code, r²SCAN+rVV10 single point with band energies (12 atoms, 32 k-points, bands at 1 k-point): 22 s on 4 vCPUs (Intel Xeon).", "BoltzTraP2, band interpolation and Boltzmann transport (12 atoms, 4 bands, 674 irreducible k-points): 24 s on 4 vCPUs (Intel Xeon).", "Together these used 49 vCPU-minutes."]}}